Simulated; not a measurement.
{"formula": "Y4Sb3Se", "space_group": "Cmmm", "property": "Bader charges", "method": {"name": "r²SCAN+rVV10, with Bader's analysis of the density", "program": "our DFT code", "known_error": "In our tests on over 100 crystals, our DFT code's and VASP's mean charges of an element differed by 0.01 e in the median, and by about 0.3 e at most, in perchlorates, where our DFT code's match a calculation with all the electrons."}, "notes": ["A Bader charge is not an oxidation state: in a salt it's usually smaller, and in an alloy it also counts how the atoms share the space.", "Our own script averages the atoms' charges, and gives any maximum of the density on a bond between two like atoms of a non-metal or metalloid to those atoms.", "Electrons between the atoms, as in an electride, count as an atom's unless the density has a maximum there.", "The values leave out spin–orbit coupling."], "values": {"mean_charges_e": {"Y": 1.74, "Sb": -1.8, "Se": -1.53}, "mean_basin_volumes_Å3": {"Y": 16.7, "Sb": 41.2, "Se": 34.8}}, "structure": {"cell": {"a": 8.599, "b": 12.167, "c": 4.302}, "sites": [["Y", "4g", 0.2465, 0, 0], ["Y", "4j", 0, 0.2477, 0.5], ["Sb", "2c", 0.5, 0, 0.5], ["Sb", "4e", 0.25, 0.25, 0], ["Se", "2d", 0, 0, 0.5]], "relaxed_in": "r²SCAN+rVV10", "starting_structure": "a calculated one from the Alexandria database"}, "ground_state": {"method": "r²SCAN+rVV10", "program": "our DFT code", "energy_above_hull_meV_per_atom": 5, "magnetic_order": "none"}, "run_times": {"this_property": ["Our DFT code, r²SCAN+rVV10 single point with Bader charges (8 atoms, 384 k-points): 29 s on 4 vCPUs (AMD EPYC)."]}}